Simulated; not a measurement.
{"step": "CH3C(O)2CHC(C)O* → CH3C(O)2CHCO* + C*", "face": "Ir(100)", "about": "Part of a network of reactions for the thermal atomic layer deposition of Ir on itself. The slab was cut from the crystal at rev-vdW-DF2's lattice (a = 3.859 Å), and is 7.7 Å thick, with its lowest 60% of atoms held. In rev-vdW-DF2 its surface energy is 22% above that of the lowest face that was tried, (111). In rev-vdW-DF2's tests of this slab with Cl, CO and an adatom, a finer k-mesh than the energies' moved an energy of adsorption by up to 0.009 eV (0.5%), a wider cell (where the site was the same) by 0.02 eV (0.9%), and more held layers by 0.06 eV (3.3%), where the percentages are of those energies' mean size. This face is as it was cut. A real clean Ir(100) takes on a denser, nearly hexagonal top layer, which many adsorbates undo, and which wasn't calculated.", "method": "Plane-wave PAW DFT in our DFT code. rev-vdW-DF2 made the structures and vibrations, from starts that learned potentials proposed, and r²SCAN+rVV10, optB88-vdW and RPBE are single points on those structures. optB88-vdW is close kin to rev-vdW-DF2, so their agreement shows little, and RPBE has no dispersion, so it binds large fragments too weakly. A star marks what is adsorbed. Each fragment is alone in its cell on a clean face, where a film that grows is crowded and rough. Energies are electronic, with no zero-point energy unless they say so. The slab is Ir80, with its lowest 48 atoms held, in a cell of 1.19 nm² by 25 Å, with a dipole correction. Its k-mesh is 2×2 shifted for structures and 3×3 shifted for energies, which are extrapolated from a Gaussian smearing of 0.2 eV. Each energy had a search for lower electronic states. rev-vdW-DF2's also tested for a magnet, and the other methods have spin only where it found one. Wavenumbers are with the slab held still, so by the reduced mass the stretch of a bond to one of its atoms is too low, by up to about half where that atom is much the lighter. Reactants and products are each at their lowest found, and apart, from runs that aren't among those timed here. Atoms count as bonded within 1.22 times the sum of their covalent radii plus 0.1 Å, and hollows of different stacking aren't told apart.", "search": "The learned potential PET-MAD began 18 scans and 40 guesses with the bonds half made, and refined the lowest, which it also tried at 24 other places. Another learned potential climbed from 32 copies of the lowest tops. DFT tried 3 of the lowest paths, and a lower one may exist. Moves between sites and conformers are taken to be faster than the step. One calculator jumped between all these structures, which is the likely cause of any warning on its trajectory's energy.", "known_errors": ["Against 15 barriers of small molecules on Ru, Rh, Ir and NiAl, derived from measurements (three are those of functionals that match molecular beams, one of them RPBE), the mean absolute error was 0.41 eV (46% of the mean size) in rev-vdW-DF2, 0.50 (55%) in r²SCAN+rVV10, 0.35 (39%) in optB88-vdW and 0.16 (18%) in RPBE. On average rev-vdW-DF2 put the 7 from the gas 0.56 eV (77%) too low, the 5 splittings on the surface 0.29 eV (31%) too low and the 3 recombinations 0.28 eV (22%) too high. In rev-vdW-DF2, 29 differences between them of over 0.2 eV (0.87 on average) were 58% off, and 86% had the right sign. So rev-vdW-DF2 missed our pass mark (0.2 eV and 25%, with differences under 50% off and 85% right in sign). RPBE met it. Trends between faces are barely tested. No measured case had a halogen, a precursor or a large ligand, or was on Mo or a silicide.", "A random 162 steps were searched again on PET-MAD alone, about three times as hard and from another seed. In rev-vdW-DF2 its top was over 0.1 eV lower (about 14% of a typical barrier) in 24, and that much higher in 11. Only 10 of the lower ones were converged saddles that lead to the products, and those were at most 0.5 eV lower.", "As a test of the program alone, VASP made r²SCAN+rVV10 single points on the same structures for 1099 steps of smaller fragments without spin. Its barriers differed from our DFT code's by a mean 0.004 eV (0.6% of their mean size), and by at most 0.03."], "outcome": "The top is a saddle that was converged on DFT's forces, with a negative curvature along its mode. DFT relaxations from its two sides gave the structures before and after it. Those could stop at 0.05 eV/Å, so either may be a shelf and no true minimum.", "top_above_the_reactants_eV": {"rev-vdW-DF2": 1.04, "r²SCAN+rVV10": 1.06, "optB88-vdW": 1.03, "RPBE": 1.02, "range": "0.04 eV, 4% of their mean size (0.03 eV without RPBE)"}, "reaction_energy_eV": {"rev-vdW-DF2": -0.73, "r²SCAN+rVV10": -0.97, "optB88-vdW": -0.65, "RPBE": -0.44, "range": "0.53 eV, 76% of their mean size (0.32 eV without RPBE)", "signs": "agree"}, "rates": {"about": "By transition-state theory, at kT/h over the highest in free energy of the top and the two sides, with no tunnelling, diffusion or count of equivalent paths. Where two fragments meet, a constant is per site, and is to be multiplied by both coverages. The adsorbate's atoms vibrate harmonically on a rigid slab, with imaginary modes and those under 50 cm⁻¹ raised to that, which understates the entropy of what is loosely bound.", "°C": [200, 300, 400], "forward": {"rev-vdW-DF2_zero_point_change_to_the_top_eV": -0.08, "rev-vdW-DF2_prefactor_over_the_top_at_300_°C_per_s": "2.3e+13", "log10_rate_constant_per_s": {"rev-vdW-DF2": [3.1, 4.9, 6.3], "r²SCAN+rVV10": [2.8, 4.8, 6.1], "optB88-vdW": [3.1, 5.0, 6.3], "RPBE": [3.2, 5.1, 6.4], "range": [0.4, 0.3, 0.3], "range_without_RPBE": [0.3, 0.2, 0.2]}}, "backward": {"rev-vdW-DF2_zero_point_change_to_the_top_eV": -0.05, "rev-vdW-DF2_prefactor_over_the_top_at_300_°C_per_s": "1.0e+14", "log10_rate_constant_per_s": {"rev-vdW-DF2": [-4.4, -1.1, 1.2], "r²SCAN+rVV10": [-7.2, -3.4, -0.7], "optB88-vdW": [-3.5, -0.3, 1.9], "RPBE": [-1.2, 1.6, 3.5], "range": [6.0, 5.0, 4.2], "range_without_RPBE": [3.7, 3.1, 2.6]}}}, "in_rev-vdW-DF2": {"apart": {"CH3C(O)2CHC(C)O*": "C to 4 Ir; C to 1 Ir; O to 2 Ir; O to 1 Ir", "CH3C(O)2CHCO*": "O to 2 Ir (×2); O to 1 Ir; C to 1 Ir; C to 2 Ir", "C*": "C to 4 Ir"}, "along_the_path": {"before": {"eV_against_the_top_on_the_structures_mesh": -0.63, "parting_C1–C2_Å": 1.55, "bonded": "C to 4 Ir; C to 1 Ir; O to 2 Ir; O to 1 Ir"}, "top": {"eV_against_the_top_on_the_structures_mesh": 0.0, "parting_C1–C2_Å": 2.24, "bonded": "C to 4 Ir; C to 1 Ir; O to 2 Ir; O to 1 Ir"}, "after": {"eV_against_the_top_on_the_structures_mesh": -0.38, "parting_C1–C2_Å": 3.0, "bonded": "C to 5 Ir; C to 1 Ir; O to 2 Ir; O to 1 Ir"}}, "at_the_top": {"bonds_to_the_slab_Å": {"C1–Ir(s)": [2.05, 2.09, 2.09, 2.17], "C4–Ir(s)": [2.1], "O11–Ir(s)": [2.1, 2.14], "O12–Ir(s)": [2.01]}, "own_bonds_Å": {"C2–O3": 1.16, "C2–C4": 1.44, "C4–C6": 1.56, "C6–C7": 1.52, "C6–O11": 1.49, "C6–O12": 1.36}, "bader_charge_e": -1.3, "bader_charges_e": {"C1": -0.58, "C2": 1.05, "O3": -1.03, "C4": -0.04, "C6": 0.96, "C7": 0.04, "O11": -0.88, "O12": -0.98}, "work_function_eV": {"clean": 5.81, "with_it": 5.23}, "d_band_centre_of_the_bonded_atoms_when_clean_eV": -2.02, "largest_move_of_a_slab_atom_Å": 0.1, "wavenumbers_cm-1": "336i 70 128 156 171 182 211 224 265 332 378 393 419 433 476 508 543 607 627 671 785 894 917 960 1034 1097 1110 1203 1349 1423 1430 1951 2959 2967 3039 3043", "structure_Å": "C1 0.00 0.00 0.91; C2 -0.62 1.31 2.62; O3 0.23 1.62 3.36; C4 -1.94 1.52 2.10; H5 -2.58 0.67 2.36; C6 -2.63 2.89 2.40; C7 -3.05 3.05 3.85; H8 -3.60 3.99 3.96; H9 -2.16 3.08 4.50; H10 -3.70 2.22 4.16; O11 -3.89 2.81 1.61; O12 -1.86 3.94 2.02; Ir(s) -1.39 -1.31 0.07; Ir(s) -1.43 1.39 0.06; Ir(s) 1.33 -1.32 0.08; Ir(s) 1.30 1.40 0.06; Ir(s) -4.19 4.21 0.06; Ir(s) -4.16 1.38 0.04; Ir(s) -1.39 4.16 0.08"}}, "run_times": ["a search for a fragment's poses with the learned potential PET-MAD (92 atoms): 1,089 s on 16 vCPUs (Intel Xeon).", "a search for a step's saddles with the learned potential PET-MAD (92 atoms): 586 s on 16 vCPUs (Intel Xeon).", "rev-vdW-DF2 search for a saddle and its ends in our DFT code, with the learned potential PET-MAD choosing the steps (92 atoms): 1,975 s on 16 vCPUs (Intel Xeon).", "rev-vdW-DF2 relaxation of a slab in our DFT code (80 atoms): 58 s on 16 vCPUs (Intel Xeon).", "rev-vdW-DF2 single point on a slab in our DFT code, with a search for lower electronic states, 3 runs (80 to 92 atoms): 29 to 641 s each on 16 vCPUs (AMD EPYC).", "r²SCAN+rVV10 single point on a slab in our DFT code, with a search for lower electronic states, 2 runs (80 to 92 atoms): 193 to 534 s each on 16 vCPUs (AMD EPYC, Intel Xeon).", "optB88-vdW single point on a slab in our DFT code, with a search for lower electronic states, 2 runs (80 to 92 atoms): 49 to 78 s each on 16 vCPUs (AMD EPYC).", "RPBE single point on a slab in our DFT code, with a search for lower electronic states, 2 runs (80 to 92 atoms): 56 to 74 s each on 16 vCPUs (AMD EPYC).", "searches for saddles and their ends with a learned potential, and not DFT (92 atoms): 15 s on one shared H100.", "rev-vdW-DF2 force constants of an adsorbate by finite differences in our DFT code, 2 runs (92 atoms): 789 to 1,510 s each on 16 vCPUs (AMD EPYC, Intel Xeon)."]}